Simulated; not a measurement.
{"formula": "Lu3TaO7", "space_group": "P-1", "property": "Seebeck coefficient against doping and temperature", "of": {"carriers": "holes"}, "method": {"name": "Boltzmann equation at a constant relaxation time, on HSE06's bands with spin–orbit coupling, as our own script fitted them to its levels and r²SCAN's", "program": "The DFT code and BoltzTraP2 26.3.1", "known_error": "In our only tests with gaps over 1 eV in r²SCAN, on three oxides and TiCoSb, whose gaps reach 2.2 eV, it fell short of all 14 measured coefficients, typically by a third."}, "notes": ["BoltzTraP2 interpolated the bands from 249 k-points that symmetry leaves distinct, and misses further points near the edges by about 1 meV.", "Each mass is that of one parabolic band with as many holes and the same conductivity or Seebeck coefficient.", "The values without an axis are for grains of all orientations side by side. In so low a symmetry the axes are the conductivity's principal ones, which are found anew at each doping and temperature.", "While one sign of carrier conducts, the coefficient depends on how the relaxation time changes with energy, and not on its length. The second set of values has scattering in proportion to the density of states, which in doped crystals missed measurements by more, nearly always falling short, and sometimes had the wrong sign.", "Doping only moves the Fermi level in the static crystal's bands, which is crude at 10²¹ per cm³. Phonon drag and polarons are left out, and whether the crystal can be so doped or so heated isn't calculated.", "The remaining notes are on the crystal's structure and ground state.", "In a wide-gap oxide of Ti, V, Nb, Ta, Mo or W, the gap in r²SCAN is typically 0 to 15% below the measured edge of absorption, by our tests.", "With spin–orbit coupling a gap in r²SCAN is usually too narrow, so it needn't be nearer the real one than the gap without."], "caution": "Some of these results are doubtful; see the notes after them.", "structure": {"cell": {"a": 6.235, "b": 6.353, "c": 7.437, "alpha": 73.27, "beta": 89.65, "gamma": 82.18}, "sites": [["Lu", "2i", 0.2647, 0.4613, 0.3851], ["Lu", "2i", 0.2681, 0.4525, 0.8939], ["Lu", "2i", 0.4549, 0.9926, 0.7492], ["Ta", "1a", 0, 0, 0], ["Ta", "1b", 0, 0, 0.5], ["O", "2i", 0.0734, 0.6635, 0.1096], ["O", "2i", 0.0797, 0.6753, 0.5471], ["O", "2i", 0.095, 0.9513, 0.7629], ["O", "2i", 0.2939, 0.0684, 0.0204], ["O", "2i", 0.2944, 0.0735, 0.4465], ["O", "2i", 0.4448, 0.3457, 0.6659], ["O", "2i", 0.463, 0.3605, 0.1593]], "relaxed_in": "r²SCAN", "starting_structure": "a guess, made by putting other elements into another crystal's structure, and relaxing or resizing it with learned potentials"}, "values": {"net_doping_per_cm3": [1e+18, 1e+19, 1e+20, 1e+21], "seebeck_coefficient_microvolt_per_K": {"300 K": [637, 440, 252, 97], "600 K": [744, 546, 349, 162], "900 K": [795, 596, 399, 205]}, "seebeck_coefficient_with_scattering_by_density_of_states_microvolt_per_K": {"300 K": [540, 342, 153, 8], "600 K": [661, 463, 266, 87], "900 K": [730, 532, 334, 148]}, "seebeck_coefficient_by_axis_microvolt_per_K": {"best conducting": {"300 K": [632, 434, 246, 90], "600 K": [735, 537, 340, 152], "900 K": [783, 585, 387, 193]}, "second": {"300 K": [638, 441, 255, 110], "600 K": [754, 556, 360, 177], "900 K": [813, 615, 418, 227]}, "third": {"300 K": [677, 480, 288, 111], "600 K": [776, 577, 380, 187], "900 K": [819, 621, 422, 225]}}, "conductivity_over_relaxation_time_1e18_per_ohm_m_s": {"300 K": [0.013, 0.13, 1.2, 7.7], "600 K": [0.0062, 0.062, 0.6, 4.8], "900 K": [0.004, 0.04, 0.4, 3.5]}, "conductivity_over_relaxation_time_by_axis_1e18_per_ohm_m_s": {"best conducting": {"300 K": [0.027, 0.27, 2.5, 16], "600 K": [0.013, 0.12, 1.2, 9.4], "900 K": [0.0077, 0.077, 0.76, 6.5]}, "second": {"300 K": [0.0077, 0.077, 0.72, 5.1], "600 K": [0.0039, 0.039, 0.38, 3.3], "900 K": [0.0027, 0.027, 0.27, 2.5]}, "third": {"300 K": [0.0034, 0.033, 0.33, 2.4], "600 K": [0.0022, 0.022, 0.21, 1.8], "900 K": [0.0016, 0.016, 0.16, 1.4]}}, "fermi_level_below_the_valence_band_top_eV": {"300 K": [-0.13, -0.07, 0.0, 0.08], "600 K": [-0.34, -0.22, -0.1, 0.03], "900 K": [-0.57, -0.39, -0.21, -0.02]}, "conductivity_mass_in_electron_masses": {"300 K": [2.2, 2.2, 2.4, 3.6], "600 K": [4.5, 4.6, 4.7, 5.8], "900 K": [7.0, 7.0, 7.1, 8.1]}, "seebeck_mass_in_electron_masses": {"300 K": [3.0, 3.1, 3.2, 3.5], "600 K": [3.5, 3.5, 3.5, 3.4], "900 K": [3.4, 3.4, 3.4, 3.4]}, "highest_power_factor_over_relaxation_time_1e10_W_per_m_K2_s": {"300 K": 9.4, "600 K": 13, "900 K": 15}, "doping_at_that_power_factor_per_cm3": {"300 K": 4e+20, "600 K": 7e+20, "900 K": 1e+21}, "seebeck_coefficient_at_that_power_factor_microvolt_per_K": {"300 K": 159, "600 K": 189, "900 K": 205}, "gap_of_these_bands_eV": 5.02}, "ground_state": {"method": "r²SCAN", "program": "dft", "energy_above_hull_meV_per_atom": 8, "magnetic_order": "none"}, "notes_on_the_results": {"notes": ["The bands are r²SCAN's, corrected by a fit to HSE06's own levels at 52 k-points. Near the edges the fit misses a point that is left out of it by about 8 meV, on average.", "The bands have a gap of 5.02 eV, against a gap of 3.63 eV in r²SCAN with spin–orbit coupling.", "Within 0.3 eV of their top, the valence bands have maxima at Γ (one valley), at a point near k = (0.45, 0.2, −0.17) (2 valleys, 0.06 eV lower) and at the zone-boundary point k = (0.5, 0.5, 0) (one valley, 0.19 eV lower). Here k is in the reciprocal axes of the conventional cell. Valleys with a barrier of under 15 meV between them count as one.", "The highest power factor is sought among the dopings of 10¹⁷ to 10²¹ per cm³ that give the coefficient the carriers' own sign, and leave the Fermi level within 0.5 eV of the gap. At 900 K it is still rising at one of those limits."]}, "run_times": {"this_property": ["r²SCAN+SOC single point with band energies, 8 runs (22 atoms, 36 k-points): from 25 s (bands at 7 k-points) to 69 s (bands at 62 k-points) on 16 vCPUs, summing to 6.7 min.", "Gaussian-process model of a hybrid's correction to the bands, 4 runs: 2 to 3 s each on 4 vCPUs, summing to 10 s.", "HSE06+SOC single point with band energies, 7 runs (22 atoms, 18 k-points, bands at 6 k-points, light settings): 1.8 to 3.6 min each on 32 vCPUs (Intel Xeon), summing to 17 min.", "BoltzTraP2, band interpolation and Boltzmann transport (22 atoms, 17 bands, 249 irreducible k-points): 9 s on 4 vCPUs (AMD EPYC).", "BoltzTraP2, band interpolation and search for valleys (22 atoms, 17 bands, 249 irreducible k-points): 4 s on 4 vCPUs (AMD EPYC).", "Together these used 11 vCPU-hours."]}}